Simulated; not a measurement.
{"formula": "SrAu4In5", "space_group": "C2/m", "property": "plasma frequency and Fermi velocity", "method": {"name": "r²SCAN", "program": "The DFT code and BoltzTraP2 26.3.1", "known_error": "In our tests on 28 metals, its plasma frequencies missed the measured ones by 13% in the median and were mostly too high, most of all in the magnets Fe and FeSn, at 1.7 and 2.6 times the measured."}, "notes": ["BoltzTraP2 interpolated the bands from 1640 irreducible k-points. The sums over the Fermi surface are at 300 K, without spin–orbit coupling. The plasma frequency is Drude's, unscreened. All electrons are taken to have one mean free path λ, which isn't calculated. Correlations that make electrons heavier are left out."], "structure": {"cell": {"a": 14.601, "b": 4.631, "c": 8.031, "beta": 112.36}, "sites": [["Sr", "2a", 0, 0, 0], ["Au", "4i", 0.2344, 0, 0.2453], ["Au", "4i", 0.4718, 0, 0.2953], ["In", "2c", 0, 0, 0.5], ["In", "4i", 0.3128, 0, 0.979], ["In", "4i", 0.3267, 0, 0.6125]], "relaxed_in": "r²SCAN", "starting_structure": "a calculated one from the Alexandria database"}, "values": {"plasma_frequency_eV": 4.46, "rms_fermi_velocity_1e5_m_per_s": 8.17, "resistivity_times_mean_free_path_1e-16_ohm_m2": 21.4, "lowest_plasma_frequency_eV": 3.18, "highest_plasma_frequency_eV": 5.12, "resistivity_times_mean_free_path_along_best_axis_1e-16_ohm_m2": 16.1, "resistivity_times_mean_free_path_along_worst_axis_1e-16_ohm_m2": 39.6}, "ground_state": {"method": "r²SCAN", "program": "dft", "energy_above_hull_meV_per_atom": 88, "magnetic_order": "none"}, "notes_on_the_results": {"notes": ["The plasma frequency is 5.12 eV along b, 4.83 at 5° from the normal to the ab plane and 3.18 at 5° from a, with a root mean square of 4.46. On their own k-mesh, these sums have 0.29 states per eV and atom at the Fermi level.", "The resistivity times λ is 16.1 × 10⁻¹⁶ Ω m² along b, 18.8 at 9° from the normal to the ab plane and 39.6 at 9° from a, with a harmonic mean of 21.4."]}, "run_times": {"this_property": ["r²SCAN single point with band energies, 8 runs (10 atoms, 200 k-points): from 6 s (bands at 86 k-points) to 37 s (bands at 218 k-points) on 16 vCPUs, summing to 3.4 min.", "BoltzTraP2, band interpolation and Boltzmann transport, 4 runs (10 atoms, 6 bands): from 6 s (86 irreducible k-points) to 15 s (1,640 irreducible k-points) on 4 vCPUs (Intel Xeon), summing to 38 s.", "Together these used 56 vCPU-minutes."]}}